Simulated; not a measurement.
{"formula": "Mg3HgS4", "space_group": "P-43m", "property": "piezoelectric response", "method": {"name": "r²SCAN, from the Berry phases and stresses of strained cells, the Born charges and the vibrations at Γ, at 0 K", "program": "dft", "known_error": "In our tests of r²SCAN on three crystals like wurtzite, d₃₃ was 2 to 20% from the measured one, and a soft crystal's coefficients, or those whose electrons' and atoms' parts largely cancel, can be much further off."}, "notes": ["The coefficients are the independent ones of one domain, in Voigt's notation, with x along a and y in the plane of a and b. e is for a held strain, and d for a free crystal.", "The values leave out spin–orbit coupling.", "The remaining notes are on the crystal's structure and ground state.", "The gap in r²SCAN is typically 20 to 30% too narrow, by our tests."], "values": {"largest_longitudinal_e_C_per_m2": 0.4, "largest_longitudinal_d_pC_per_N": 7.0, "largest_shear_d_pC_per_N": 12.1, "size_of_hydrostatic_d_pC_per_N": 0.0, "largest_longitudinal_g_mV_m_per_N": 87.7, "largest_thickness_coupling_k2_percent": 2.1, "largest_shear_thickness_coupling_k2_percent": 5.3, "largest_clamped_film_e31f_C_per_m2": 0.36, "largest_harvesting_figure_GPa": 1.7, "e_C_per_m2": {"e14": 0.35}, "d_pC_per_N": {"d14": 12.1}, "elastic_constants_GPa": {"C11": 73.7, "C12": 52.4, "C44": 28.7}}, "structure": {"cell": {"a": 5.724}, "sites": [["Mg", "3c", 0, 0.5, 0.5], ["Hg", "1a", 0, 0, 0], ["S", "4e", 0.2587, 0.2587, 0.2587]], "relaxed_in": "r²SCAN", "starting_structure": "a calculated one, made by putting other elements into a structure from the Materials Project or the Crystallography Open Database and relaxing it with the learned potential PET-OMat"}, "ground_state": {"method": "r²SCAN", "program": "dft", "energy_above_hull_meV_per_atom": 34, "magnetic_order": "none"}, "notes_on_the_results": {"notes": ["The longitudinal e is largest in size along [111], at +0.40 C/m². Of that, −0.60 comes from the electrons with the atoms held, and +1.00 from the atoms' shifts.", "A plate's most nearly longitudinal thickness vibration has a coupling k² of up to 2.1%, with the plate's normal along [111]. Along it, the static permittivity with the cell held is 8.5, and the stiffness against stretching is 98 GPa. A shear thickness vibration's k² is up to 5.3%, with the normal along [110]. Its motion is along (x, y, z) = (0.00, 0.00, 1.00), with an e of 0.35 C/m² in size and a stiffness at zero field of 28.7 GPa. The static permittivity along that normal is 8.5.", "In a film that its substrate holds in the plane, the transverse coefficient e₃₁,f, which is the charge on its faces for a stretch in the plane, is up to 0.36 C/m² in size, with the film's normal along [111]. With that normal, e₃₁,f is −0.36 C/m² for any stretch in the plane. Of the −0.36, +0.55 comes from the electrons with the atoms held, and −0.91 from the atoms' shifts. The harvesting figure e₃₁,f²/ε is up to 1.7 GPa, with the normal along [111], where the film's relative permittivity is 8.7.", "In size, the largest longitudinal d is 7.0 pC/N, along [111]. The largest voltage coefficient g of a plate with electrodes on its faces, which is d over the free crystal's permittivity, both along its normal, is 87.7 mV m/N, along [111]. The largest shear coefficient of any cut is 12.1 pC/N in size, with the field along [001], and the shear in the plane normal to the field. The crystal isn't polar, so an equal pressure on all sides gives no polarisation."]}, "run_times": {"this_property": ["r²SCAN DFPT Γ-point phonons, permittivity and Born charges with their ground state (8 atoms, 5×5×5 k-mesh, further k-points of its own for the field's response): 23 s on 16 vCPUs (AMD EPYC).", "r²SCAN single point with Berry-phase polarisation, 3 runs (8 atoms, 5×5×5 k-mesh): 12 to 19 s each on 4 vCPUs (AMD EPYC), summing to 50 s.", "Together these used 9.5 vCPU-minutes."]}}